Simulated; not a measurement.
{"formula": "CaLaNi4Ge4", "space_group": "P4/mmm", "property": "electric field gradients and quadrupole couplings", "method": {"name": "r²SCAN", "program": "our DFT code", "known_error": "In our tests on 74 crystals, 83 quadrupole couplings of various elements lay typically 10% from the measured ones, and within 25% four times in five, though small ones can be far off."}, "notes": ["The gradients are for atoms at rest. Vzz is the tensor's principal value of largest size. A coupling is the size of eQVzz/h, for the isotope's tabulated quadrupole moment Q (Stone, IAEA, INDC(NDS)-0833, 2021). A site's number counts its element's sites in the structure's order.", "The gradient at Ni is less sure than the known error says. In our repeats of gradients over 0.3 × 10²¹ V/m² that passed our other checks, our DFT code's and VASP's sizes differed by over a quarter at 17 of 48 sites of Ni and 12 of 44 of Ir, against 4% of all others."], "caution": "Some of these results are doubtful; see the notes after them.", "values": {"sites": {"Ca": {"Vzz_1e21_V_per_m2": -1.0, "asymmetry": 0.0, "isotope": "43Ca", "quadrupole_coupling_size_MHz": 0.989, "highest_NQR_line_MHz": 0.212}, "La": {"Vzz_1e21_V_per_m2": -0.75, "asymmetry": 0.0, "Vzz_axis": "along c", "isotope": "139La", "quadrupole_coupling_size_MHz": 3.73, "highest_NQR_line_MHz": 0.799}, "Ni": {"Vzz_1e21_V_per_m2": 0.24, "asymmetry": 0.59, "isotope": "61Ni", "quadrupole_coupling_size_MHz": 0.944, "highest_NQR_line_MHz": 0.498}, "Ge1": {"Vzz_1e21_V_per_m2": 10.7, "asymmetry": 0.0, "isotope": "73Ge", "quadrupole_coupling_size_MHz": 50.9, "highest_NQR_line_MHz": 8.48}, "Ge2": {"Vzz_1e21_V_per_m2": 7.14, "asymmetry": 0.0, "isotope": "73Ge", "quadrupole_coupling_size_MHz": 33.8, "highest_NQR_line_MHz": 5.64}}}, "structure": {"cell": {"a": 4.123, "c": 9.932}, "sites": [["Ca", "1a", 0, 0, 0], ["La", "1d", 0.5, 0.5, 0.5], ["Ni", "4i", 0, 0.5, 0.2463], ["Ge", "2g", 0, 0, 0.3623], ["Ge", "2h", 0.5, 0.5, 0.1317]], "relaxed_in": "r²SCAN", "starting_structure": "a calculated one, made by putting other elements into a structure from the Materials Project or the Crystallography Open Database and relaxing it with the learned potential PET-OMat"}, "ground_state": {"method": "r²SCAN", "program": "our DFT code", "energy_above_hull_meV_per_atom": 6, "magnetic_order": "none"}, "notes_on_the_results": {"notes": ["At La, a coarser mesh of k-points changes the gradient by 12%.", "At Ca, Ni, Ge1 and Ge2, a coarser mesh of k-points may change the gradient by up to a quarter, or by 0.04 × 10²¹ V/m² where it is small."]}, "run_times": {"this_property": ["Our DFT code, r²SCAN single point with electric field gradients, 2 runs (10 atoms): 15 s (1,152 k-points) and 20 s (2,352 k-points) on 16 vCPUs (AMD EPYC)."]}}